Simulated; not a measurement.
{"material": "amorphous La₇₉Mg₂₁ oxide", "family": "amorphous high-κ oxides", "design": {"base": "La", "second": "Mg", "second_percent": 21, "third": null, "third_percent": 0, "fourth": null, "fourth_percent": 0, "nitrogen": 0}, "nominal_atomic_percent": {"La": 32.99, "Mg": 8.77, "O": 58.25}, "method": "One cell of this glass, which learned potentials quenched from the melt and DFT then relaxed. One cell's values scatter about the glass's. Springs kept the hot anions from pairing. So fast a quench leaves more disorder than a real glass has, and the composition may really crystallise or unmix. VASP then calculated the cells in r²SCAN+rVV10 at one k-point, without spin. A cell counts as relaxed if no force is over 0.15 eV/Å. A learned potential proposes how the ions follow a strain or a field, and directions in which it slides are pinned. That can leave one cell's modulus a fifth too high. The moduli are Voigt's averages, an upper bound. Neighbours are counted within 1.32 times the cation's usual distance to its three nearest anions, and their means are over the cations. The mean bond length averages each kind of bond's median. The formation energy is from the elements' crystals and molecules, whose runs had their own cutoff and k-meshes, with no correction. The electrons' responses are plain r²SCAN's. The spectrum is of independent electrons on a finer mesh, with the empty bands raised by HSE06's shift. Tauc's line is fitted where α is 30,000 to 200,000 per cm, and no gap is given where it ends well below the cells' lowest transitions. The index is at 633 nm, from ε∞ in a finite field, with that spectrum's dispersion.", "check_against_measurements": {"summary": "Against measurements on dense films and bulk glasses of oxides and oxynitrides, this method's mean error, and its root-mean-square error in a change, were: density 1% low and 5% (45 cases); Young's modulus 18% low and 21% (29 cases); index 1% high and 3% (34 cases); dielectric constant κ 3% low and 37% (76 cases); Tauc gap 13% low and 23% (31 cases, and 1 with no value). Over amorphous materials of all sorts, they were 1% high and 2% for 50 bond lengths, and 1% high and 13% for 53 coordination numbers. No formation energy or thermal conductivity was compared.", "properties": {"density": {"bar": "met", "least_change_taken_as_resolved": "12%"}, "Young's modulus": {"bar": "missed, with an error in a change of 21% (23% among films), against a bar of 11% and 64% for predicting no change", "least_change_taken_as_resolved": "26%"}, "refractive index": {"bar": "missed, with an error in a change of 4.1% among films, against a bar of 3.5% and 19% for predicting no change", "least_change_taken_as_resolved": "7%"}, "dielectric constant κ": {"bar": "missed, with an error in a change of 37% (45% among films), against a bar of 15% and 90% for predicting no change", "least_change_taken_as_resolved": "57%"}, "Tauc gap": {"bar": "missed, with an error in a change of 23%, against a bar of 9% and 39% for predicting no change", "least_change_taken_as_resolved": "26%"}, "mean bond length": {"bar": "missed, with an error in a change of 2.7% among films, against a bar of 2% and 22% for predicting no change", "least_change_taken_as_resolved": "4%"}, "mean coordination number": {"bar": "missed, with an error in a change of 13% (15% among films), against a bar of 10% and 69% for predicting no change", "least_change_taken_as_resolved": "17%"}}}, "known_limit": "In the comparison with measurements, five of nine films with much La or Zr had a calculated κ of 1.6 to 1.8 times the measured one, though two of LaLuO₃ had a third too little. So a rise in κ that comes from adding either may not be real.", "atoms_in_the_cell": {"La": 34, "Mg": 9, "O": 60}, "density_g_per_cm3": 5.706, "youngs_modulus_gpa": 78.327, "mean_coordination": 5.674, "mean_bond_length_angstrom": 2.372, "formation_energy_ev_per_atom": -3.479, "static_dielectric_constant": 22.118, "refractive_index": 2.021, "tauc_gap_ev": 4.993, "bulk_modulus_gpa": 73.927, "shear_modulus_gpa": 29.593, "electronic_dielectric_constant": 3.957, "hse06_gap_between_levels_at_gamma_ev": 4.702, "failures": [], "structure_from_the_learned_potential": {"cubic_cell_side_angstrom": 11.958, "positions_angstrom": {"La": [[10.514, 3.467, 3.021], [10.65, 3.731, 11.387], [2.704, 6.432, 8.057], [0.514, 9.662, 6.952], [9.29, 9.53, 8.911], [7.457, 2.647, 0.731], [0.243, 7.251, 11.191], [1.411, 5.723, 2.218], [2.482, 9.751, 3.156], [5.622, 9.469, 9.821], [5.256, 3.174, 6.708], [2.881, 0.528, 7.203], [5.02, 8.009, 1.367], [1.011, 3.843, 6.041], [7.679, 6.475, 11.311], [0.231, 0.561, 4.636], [4.397, 4.273, 0.765], [5.018, 11.597, 1.071], [9.029, 3.533, 6.463], [10.808, 5.652, 8.619], [6.603, 11.742, 7.178], [10.374, 6.856, 5.361], [2.126, 10.286, 10.673], [11.425, 1.092, 8.724], [7.066, 9.303, 4.283], [3.767, 1.971, 3.701], [4.197, 9.276, 6.254], [2.22, 3.322, 9.849], [7.824, 5.999, 2.95], [1.261, 1.387, 0.892], [10.756, 9.023, 2.607], [7.066, 1.121, 4.021], [4.472, 5.638, 4.28], [6.866, 6.914, 7.299]], "Mg": [[8.184, 0.423, 10.498], [3.645, 6.747, 10.826], [1.378, 7.064, 5.1], [7.803, 9.874, 1.109], [9.884, 0.181, 2.281], [5.534, 4.164, 9.581], [4.711, 1.265, 10.488], [10.847, 10.74, 11.415], [9.774, 10.706, 5.622]], "O": [[2.258, 8.108, 6.539], [10.084, 9.044, 6.747], [0.358, 2.137, 10.735], [9.635, 10.594, 0.993], [11.04, 2.638, 5.265], [5.407, 7.404, 11.155], [6.43, 6.884, 4.878], [8.768, 1.774, 2.667], [4.862, 0.88, 5.715], [4.047, 11.415, 10.767], [9.111, 5.915, 7.09], [3.141, 4.077, 2.776], [2.737, 7.175, 3.655], [7.398, 1.985, 6.397], [9.088, 7.958, 3.778], [0.616, 11.271, 0.115], [4.699, 7.66, 7.974], [0.776, 5.22, 9.925], [5.625, 1.72, 2.169], [7.011, 10.983, 2.574], [1.412, 2.313, 7.928], [8.96, 4.538, 1.331], [6.444, 0.982, 11.356], [0.387, 6.19, 6.904], [9.21, 4.852, 4.47], [7.674, 7.939, 9.42], [7.402, 10.991, 9.228], [6.196, 9.891, 0.068], [0.273, 7.714, 1.427], [3.834, 5.086, 9.864], [2.032, 10.872, 5.596], [2.05, 1.935, 5.261], [5.558, 3.533, 4.491], [11.533, 1.3, 2.485], [10.439, 3.413, 8.377], [0.135, 3.885, 1.235], [10.48, 11.003, 3.81], [3.105, 6.187, 0.614], [3.271, 4.846, 6.299], [0.278, 5.435, 4.278], [1.301, 11.251, 8.604], [7.625, 7.856, 1.344], [9.954, 11.602, 9.907], [9.126, 2.026, 11.288], [11.13, 11.704, 6.632], [4.496, 10.844, 7.912], [6.496, 4.664, 7.955], [6.575, 9.329, 6.575], [3.385, 2.3, 11.7], [3.344, 9.585, 1.048], [6.429, 4.384, 11.302], [4.565, 2.384, 8.905], [5.636, 5.763, 2.142], [4.667, 9.438, 3.791], [2.724, 0.177, 2.531], [0.137, 8.519, 4.551], [7.96, 11.278, 5.326], [11.186, 9.083, 10.298], [2.289, 7.935, 10.054], [10.026, 6.07, 10.779]]}}, "structure_relaxed_by_dft": {"cubic_cell_side_angstrom": 11.975, "positions_angstrom": {"La": [[10.525, 3.484, 3.033], [10.645, 3.715, 11.419], [2.686, 6.438, 8.077], [0.525, 9.681, 6.936], [9.297, 9.544, 8.897], [7.449, 2.643, 0.749], [0.275, 7.249, 11.198], [1.418, 5.734, 2.233], [2.482, 9.773, 3.187], [5.646, 9.47, 9.842], [5.253, 3.178, 6.712], [2.887, 0.53, 7.193], [5.011, 8.015, 1.383], [0.973, 3.845, 6.085], [7.69, 6.475, 11.361], [0.217, 0.589, 4.636], [4.397, 4.304, 0.739], [5.029, 11.608, 1.076], [8.999, 3.575, 6.497], [10.821, 5.685, 8.641], [6.594, 11.766, 7.207], [10.406, 6.871, 5.37], [2.129, 10.295, 10.68], [11.463, 1.081, 8.73], [7.088, 9.335, 4.302], [3.763, 1.994, 3.705], [4.226, 9.245, 6.282], [2.24, 3.332, 9.866], [7.82, 6.008, 2.982], [1.253, 1.378, 0.888], [10.76, 9.037, 2.598], [7.088, 1.128, 4.049], [4.472, 5.638, 4.277], [6.885, 6.928, 7.324]], "Mg": [[8.203, 0.413, 10.532], [3.664, 6.751, 10.823], [1.388, 7.075, 5.1], [7.813, 9.877, 1.113], [9.892, 0.185, 2.267], [5.569, 4.158, 9.576], [4.724, 1.25, 10.501], [10.858, 10.739, 11.409], [9.794, 10.723, 5.618]], "O": [[2.27, 8.117, 6.54], [10.104, 9.055, 6.745], [0.36, 2.147, 10.735], [9.635, 10.614, 0.971], [11.052, 2.648, 5.265], [5.42, 7.404, 11.194], [6.407, 6.91, 4.893], [8.771, 1.777, 2.683], [4.865, 0.901, 5.717], [4.048, 11.423, 10.794], [9.132, 5.945, 7.112], [3.154, 4.09, 2.757], [2.752, 7.18, 3.662], [7.395, 1.988, 6.461], [9.095, 7.986, 3.801], [0.61, 11.273, 0.104], [4.712, 7.635, 8.001], [0.863, 5.288, 9.829], [5.635, 1.693, 2.199], [7.034, 10.982, 2.584], [1.444, 2.314, 7.949], [8.934, 4.533, 1.351], [6.457, 0.98, 11.382], [0.359, 6.247, 6.906], [9.21, 4.865, 4.476], [7.697, 7.946, 9.456], [7.41, 11.018, 9.251], [6.206, 9.898, 0.068], [0.239, 7.696, 1.423], [3.867, 5.076, 9.875], [2.031, 10.899, 5.59], [2.037, 1.976, 5.255], [5.596, 3.553, 4.499], [11.542, 1.313, 2.476], [10.488, 3.443, 8.337], [0.131, 3.923, 1.227], [10.491, 11.018, 3.797], [3.079, 6.188, 0.587], [3.259, 4.855, 6.307], [0.276, 5.43, 4.282], [1.295, 11.273, 8.61], [7.638, 7.866, 1.363], [9.971, 11.616, 9.907], [9.14, 2.006, 11.348], [11.147, 11.729, 6.635], [4.491, 10.858, 7.917], [6.527, 4.664, 7.941], [6.601, 9.333, 6.635], [3.398, 2.303, 11.721], [3.341, 9.594, 1.076], [6.458, 4.382, 11.304], [4.587, 2.365, 8.911], [5.645, 5.765, 2.136], [4.675, 9.462, 3.818], [2.686, 0.211, 2.545], [0.146, 8.535, 4.533], [7.97, 11.3, 5.356], [11.209, 9.064, 10.288], [2.32, 7.966, 10.062], [10.063, 6.041, 10.824]]}}, "run_times": ["melt and quench on the learned potential PET-MAD-S 1.6 (with VASP's single points, to correct its pressure), 6 runs (98 to 103 atoms): 6,915 to 7,200 s each on 4 vCPUs (AMD EPYC).", "r²SCAN+rVV10 relaxation in VASP, 6 runs (98 to 103 atoms): 370 to 1,354 s each on 16 vCPUs (AMD EPYC, Intel Xeon).", "r²SCAN response to a field in VASP, 4 runs (103 atoms): 2,023 to 2,888 s each on 16 vCPUs (AMD EPYC, Intel Xeon).", "r²SCAN+rVV10 force constants in VASP, 4 runs (103 atoms): 556 to 1,017 s each on 16 vCPUs (AMD EPYC).", "r²SCAN+rVV10 elastic constants in VASP, 6 runs (98 to 103 atoms): 1,628 to 2,306 s each on 16 vCPUs (AMD EPYC, Intel Xeon).", "HSE06 levels in VASP, 4 runs (103 atoms): 310 to 603 s each on 16 vCPUs (AMD EPYC, Intel Xeon).", "r²SCAN optical spectrum in VASP, 4 runs (103 atoms): 1,118 to 1,890 s each on 16 vCPUs (AMD EPYC, Intel Xeon)."]}